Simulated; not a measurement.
{"formula": "Ti2PtAl", "space_group": "Immm", "property": "magnetic ground state among collinear orders", "method": {"name": "r²SCAN", "program": "dft", "known_error": "On metals with no moment on V to Ni or in an f shell in our tests, it told rightly whether a magnet has a net moment or is an antiferromagnet in 4 of 7, gave moments to 7 of 18 that have no magnetic order, and made weak magnets' moments several times too large. Its competing phases and elements may have used any of our builds. Put on one zero, their energies agreed within 0.13 meV per atom in nine of ten, but about one magnetic run in fifty ended in another state."}, "notes": ["The moments are spins alone, and a site's is that within a sphere whose radius is about 0.4 of its atom's shortest bond.", "The values with spin–orbit coupling rest on a further run, with no atom moved and the spins started along c. All the others leave it out.", "r²SCAN can give a metal moments that are too large, or that the real one lacks, and can choose the wrong order."], "caution": "Some of these results are doubtful; see the notes after them.", "structure": {"cell": {"a": 3.724, "b": 4.057, "c": 8.29}, "sites": [["Ti", "4i", 0, 0, 0.2418], ["Pt", "2b", 0, 0.5, 0.5], ["Al", "2d", 0.5, 0, 0.5]], "relaxed_in": "r²SCAN", "starting_structure": "a calculated one from the Alexandria database"}, "values": {"magnetic_order": "antiferromagnetic", "kind_of_order_is_decided_in_this_method": true, "net_moment_μB_per_formula_unit": 0.0, "site_moments_μB": {"Ti": [0.64, -0.64]}, "with_spin_orbit": {"sizes_of_spin_moments_μB": {"Ti": 0.64}}, "without_it_on_the_same_k_points": {"sizes_of_spin_moments_μB": {"Ti": 0.64}}, "list_of_orders": [{"order": "the ground state's order (spins opposed in none of the Ti–Ti pairs at 2.76 Å, all at 4.01 Å and none at 4.06 Å)", "energy_meV_per_magnetic_atom": -6.1}, {"order": "parallel spins", "energy_meV_per_magnetic_atom": 0}, {"order": "spins opposed in half of the Ti–Ti pairs at 2.76 Å, all at 4.01 Å and none at 4.06 Å", "energy_meV_per_magnetic_atom": 25}, {"order": "spins opposed in half of the Ti–Ti pairs at 2.76 Å, none at 4.01 Å and all at 4.06 Å (0.4 μB on Ti)", "energy_meV_per_magnetic_atom": 31}]}, "ground_state": {"method": "r²SCAN", "program": "dft", "energy_above_hull_meV_per_atom": 33}, "notes_on_the_results": {"notes": ["By their coarse meshes of k-points, the list's energies can be several meV off.", "Spins are parallel out to 3.72 Å, and opposed in all of the Ti–Ti pairs at 4.01 Å and in none at 4.06 Å. The spins form alternating (001) layers, 4.1 Å apart.", "This is the lowest state found from 22 collinear starts. The list's distances and energies, per Ti, are from rougher runs with fewer k-points, on one structure close to the final one. With the two compared states relaxed and with the full k-points, this state lies 7.0 meV per Ti below parallel spins."]}}